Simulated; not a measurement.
{"formula": "AgGe2BO6", "space_group": "C2/c", "property": "Seebeck coefficient against doping and temperature", "of": {"carriers": "electrons"}, "method": {"name": "Boltzmann equation at a constant relaxation time, on r²SCAN's bands with spin–orbit coupling", "program": "The DFT code and BoltzTraP2 26.3.1", "known_error": "In our only tests with gaps over 1 eV in r²SCAN, on three oxides and TiCoSb, whose gaps reach 2.2 eV, it fell short of all 14 measured coefficients, typically by a third."}, "notes": ["BoltzTraP2 interpolated the bands from 135 k-points that symmetry leaves distinct, and misses further points near the edges by about 1 meV.", "Each mass is that of one parabolic band with as many electrons and the same conductivity or Seebeck coefficient.", "The values without an axis are for grains of all orientations side by side. In so low a symmetry the axes are the conductivity's principal ones, which are found anew at each doping and temperature.", "While one sign of carrier conducts, the coefficient depends on how the relaxation time changes with energy, and not on its length. The second set of values has scattering in proportion to the density of states, which in doped crystals missed measurements by more, nearly always falling short, and sometimes had the wrong sign.", "The highest power factor is sought among the dopings of 10¹⁷ to 10²¹ per cm³ that give the coefficient the carriers' own sign, and leave the Fermi level within 0.5 eV of the gap.", "Doping only moves the Fermi level in the static crystal's bands, which is crude at 10²¹ per cm³. Phonon drag and polarons are left out, and whether the crystal can be so doped or so heated isn't calculated.", "The remaining notes are on the crystal's structure and ground state.", "r²SCAN puts Cu's and Ag's filled d levels too high, so such a compound's gap is typically 0.8 to 1.5 eV too narrow, and can close."], "caution": "Some of these results are doubtful; see the notes after them.", "values": {"net_doping_per_cm3": [1e+18, 1e+19, 1e+20, 1e+21], "seebeck_coefficient_microvolt_per_K": {"300 K": [-375, -187, -56, null], "600 K": [-466, -271, -105, null], "900 K": [-520, -324, -145, null]}, "seebeck_coefficient_with_scattering_by_density_of_states_microvolt_per_K": {"300 K": [-326, -146, -34, null], "600 K": [-416, -224, -70, null], "900 K": [-468, -273, -101, null]}, "seebeck_coefficient_by_axis_microvolt_per_K": {"best conducting": {"300 K": [-376, -188, -57, null], "600 K": [-466, -272, -106, null], "900 K": [-521, -325, -146, null]}, "second": {"300 K": [-375, -187, -56, null], "600 K": [-466, -271, -105, null], "900 K": [-519, -323, -144, null]}, "third": {"300 K": [-375, -187, -56, null], "600 K": [-465, -270, -104, null], "900 K": [-518, -322, -143, null]}}, "conductivity_over_relaxation_time_1e18_per_ohm_m_s": {"300 K": [0.07, 0.69, 6.5, null], "600 K": [0.068, 0.67, 6.4, null], "900 K": [0.065, 0.65, 6.2, null]}, "conductivity_over_relaxation_time_by_axis_1e18_per_ohm_m_s": {"best conducting": {"300 K": [0.084, 0.83, 7.9, null], "600 K": [0.081, 0.81, 7.7, null], "900 K": [0.079, 0.78, 7.6, null]}, "second": {"300 K": [0.063, 0.63, 5.9, null], "600 K": [0.061, 0.61, 5.8, null], "900 K": [0.059, 0.59, 5.6, null]}, "third": {"300 K": [0.063, 0.62, 5.8, null], "600 K": [0.06, 0.6, 5.7, null], "900 K": [0.058, 0.58, 5.5, null]}}, "fermi_level_above_the_conduction_band_bottom_eV": {"300 K": [-0.05, 0.02, 0.19, null], "600 K": [-0.15, -0.02, 0.17, null], "900 K": [-0.28, -0.09, 0.15, null]}, "conductivity_mass_in_electron_masses": {"300 K": [0.4, 0.41, 0.43, null], "600 K": [0.42, 0.42, 0.44, null], "900 K": [0.43, 0.43, 0.45, null]}, "seebeck_mass_in_electron_masses": {"300 K": [0.4, 0.4, 0.41, null], "600 K": [0.4, 0.4, 0.41, null], "900 K": [0.41, 0.41, 0.42, null]}, "highest_power_factor_over_relaxation_time_1e10_W_per_m_K2_s": {"300 K": 2.6, "600 K": 7.3, "900 K": 13}, "doping_at_that_power_factor_per_cm3": {"300 K": 2e+19, "600 K": 6e+19, "900 K": 1e+20}, "seebeck_coefficient_at_that_power_factor_microvolt_per_K": {"300 K": -131, "600 K": -133, "900 K": -135}, "gap_of_these_bands_eV": 2.2}, "structure": {"cell": {"a": 10.079, "b": 10.261, "c": 5.72, "beta": 121.53}, "sites": [["Ag", "4e", 0, 0.1352, 0.25], ["Ge", "8f", 0.1961, 0.4148, 0.0694], ["B", "4e", 0, 0.8028, 0.25], ["O", "8f", 0.0916, 0.2707, 0.0045], ["O", "8f", 0.1039, 0.111, 0.7063], ["O", "8f", 0.1477, 0.4788, 0.7518]], "relaxed_in": "r²SCAN", "starting_structure": "a calculated one from the Alexandria database"}, "ground_state": {"method": "r²SCAN", "program": "dft", "energy_above_hull_meV_per_atom": 60, "magnetic_order": "none"}, "notes_on_the_results": {"notes": ["The bands have a gap of 2.20 eV, against a gap of 2.24 eV without spin–orbit coupling.", "Within 0.3 eV of their bottom, the conduction bands have minima at Γ (one valley).", "A null Seebeck coefficient at one doping is where the Fermi level would lie over 0.5 eV beyond the gap, which wasn't calculated."]}, "run_times": {"this_property": ["r²SCAN+SOC single point with band energies, 3 runs (20 atoms, 36 k-points): from 30 s (bands at 42 k-points) to 62 s (bands at 82 k-points) on 16 vCPUs (Intel Xeon), summing to 2.1 min.", "BoltzTraP2, band interpolation and Boltzmann transport (20 atoms, 8 bands, 135 irreducible k-points): 4 s on 4 vCPUs (AMD EPYC).", "BoltzTraP2, band interpolation and search for valleys (20 atoms, 8 bands, 135 irreducible k-points): 3 s on 4 vCPUs (AMD EPYC).", "Together these used 35 vCPU-minutes."]}}